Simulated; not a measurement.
{"molecule": "GeMe3(CH2Ph)", "what": "How (benzyl)trimethylgermane ionises, takes up an electron and breaks into ions, in the gas", "formula": "C10H16Ge", "ligands": {"Me": "methyl", "CH2Ph": "benzyl"}, "about": "Each species is calculated as one molecule in vacuum, in its lowest form found. Molecules are chosen to fill series, and some have never been made.", "series": ["The ions of MMe3(CH2Ph), in the gas", "The ions of GeMe3X, in the gas", "Ions by the loss of Me from MMe3(CH2Ph), in the gas", "Ions by the loss of Me from GeMe3X, in the gas", "Ions by the loss of CH2Ph from MMe3(CH2Ph), in the gas", "Ions by the loss of X from GeMe3X, in the gas"], "method": {"program": "PySCF 2.15.1, with density fitting. Our own code converges most of its orbitals, by direct minimisation, moves the atoms, and does some of its sums in a faster order.", "structures": "Relaxed in ωB97X-D3(BJ) and def2-TZVP (def2-SVP on C and H past 12 atoms), with core potentials beyond Kr, and with diffuse s and p functions for an anion. Differences of its forces gave the harmonic vibrations. Hirshfeld's charges and spins rest on spherical, spin-restricted Hartree–Fock atoms in their ground configurations, with fractional fillings.", "search": "A neutral's shapes, conformers and spins were searched with the learned potential OrbMol-v2, and then with DFT. Each ion was relaxed in its likely spins, first in def2-SVP, from the neutral's structure, from forms that the potential proposed and, with up to 8 atoms, from stretched and bent ones. It's the lowest form that any start reached, even if its bonds changed. Other isomers weren't searched for, and may lie lower.", "energies": "Differences of single points on those structures, with all electrons and scalar relativity (X2C), in x2c-TZVPPall with diffuse s, p and d functions (on H, x2c-TZVPall with a diffuse s). Each electronic state is the lowest found in ωB97X-D3(BJ), and the other methods start from it. Open shells are unrestricted, and so is a singlet where that was found to lower it. The main method is ωB97M-V, whose VV10 term is added after convergence, and B2GP-PLYP is a double hybrid. Each species has the spin that is lowest in ωB97M-V, unless all three other functionals put another lower. PBE0, and r²SCAN more so, tend to spread a hole or an extra electron too widely, which makes such ions too stable. An anion counts only if it holds its electron, in ωB97M-V and at its own structure, since the energy of one that doesn't depends on the basis.", "shared_terms": "Every method's value includes the same spin–orbit shift, from two-component X2C with Boettger's screening, in a split-valence basis, with 30% exact and 70% non-collinear Slater exchange, whose spin part is scaled where a transition metal's spin would otherwise change. In tests that scaling itself lowered a state by up to 0.14 eV (2% of an ionisation energy), and which states had it isn't recorded. The shift can also miss much of a degenerate level's lowering, which matters most in small radicals of heavy metals. Adiabatic values and thresholds are for 0 K, with the same unscaled zero-point energies. Vertical ones have none. An affinity is positive where the anion lies below the neutral.", "neutrals_whose_search_was_refined_in_PBE0-D3(BJ)_in_dft": ["GeMe3(CH2Ph)", "CH3", "GeMe3", "CH2Ph"]}, "checks_against_measurements": ["On 58 measured vertical ionisation energies of main-group molecules (all closed-shell, and mostly halides, hydrides and organics), ωB97M-V is off by a mean of 0.14 eV (1.3%), which passes the limit of 3% that was set beforehand, as do its trends. It had no case like this one, so this counts as unchecked.", "On 34 measured adiabatic ionisation energies of main-group molecules (mostly small hydrides, halides and alkyls, and none of Ga, In, Sn or Zn), ωB97M-V is off by a mean of 0.16 eV (1.6%), which passes the limit of 3% that was set beforehand, as do its trends. It had no case like this one, so this counts as unchecked.", "On 16 measured thresholds of dissociative ionisation (of halomethanes, three hydrides and three carbonyls), ωB97M-V is off by a mean of 0.25 eV (2.1%), which passes the limit of 3% that was set beforehand, as do its trends. It had no case like this one, so this counts as unchecked.", "Vertical affinities and the other thresholds have no check of their own."], "check_of_the_search": "120 of these molecules, of up to 25 atoms, were drawn at random and calculated again from other starts, with twice the search. Of 63 main-group ones, 59 kept their ionisation energies and adiabatic affinity within 0.05 eV (about 0.5% of an ionisation energy), and in 1 a value changed by over 0.2 eV or only one search found the ion. Of 57 with a transition metal, 54 kept their ionisation energies and adiabatic affinity within 0.05 eV (about 0.5% of an ionisation energy), and in none a value changed by over 0.2 eV or only one search found the ion.", "check_in_a_second_code": "Psi4 1.11 repeated ωB97M-V's single points for 56 small molecules drawn at random, from its own first guess and with no search for the electronic state. Of 99 adiabatic ionisation energies and affinities, 88 agree within 0.02 eV (about 0.2% of an ionisation energy, or 1% of an affinity), and 9 differ by over 0.1 eV. In 8 of those Psi4's total energies are the higher, as they would be if it stopped in a higher state. The median difference is 0.3 meV. ", "doubts": ["Some of these results are doubtful; see the notes after them."], "ionisation": {"vertical_ionisation_energy": {"eV": {"ωB97M-V": 8.24, "PBE0-D3(BJ)": 8.08, "r²SCAN-D4": 7.97, "B2GP-PLYP-D3(BJ)": 8.28}, "agreement": "They agree on its sign, and span 0.31 eV (4% of ωB97M-V's).", "of_which_eV": {"spin–orbit": 0.0}}, "adiabatic_ionisation_energy": {"eV": {"ωB97M-V": 7.76, "PBE0-D3(BJ)": 7.62, "r²SCAN-D4": 7.53, "B2GP-PLYP-D3(BJ)": 7.82}, "agreement": "They agree on its sign, and span 0.29 eV (4% of ωB97M-V's).", "of_which_eV": {"zero-point": -0.01, "spin–orbit": 0.0}}, "the_ion's_relaxation_from_the_neutral's_structure_in_ωB97M-V_eV": -0.47, "the_orbital_that_is_emptied_in_ωB97M-V": {"percent_on": {"C 2p": 90, "Ge 4p": 5}, "rms_radius_Å": 2.3, "without_that_electron_it_is_a": "doublet"}}, "attachment": {"notes": ["At the neutral's structure, GeMe3(CH2Ph)⁻ isn't bound in these calculations, so no vertical affinity is given.", "No form of GeMe3(CH2Ph)⁻ was found that holds its electron and lies less than 1 eV above GeMe3(CH2Ph), in ωB97X-D3(BJ) and without zero-point energy."]}, "breaking": {"a_threshold_is": "The least energy that an electron has to bring, for two parts at rest in their lowest forms. An ion can appear later than that, since no barrier or rate of breaking is calculated, and attachment happens only at the molecule's resonances, which aren't calculated either. A negative threshold means that the step gives out energy. To break a bond into neutrals or an ion pair, an electron usually has to excite the molecule first, which can take several eV more than the energy given. Only the breaks that are listed were calculated, and another, such as one within a ligand or the loss of H2 or HX, may need less.", "breaks": [{"parts": [{"species": "GeMe2(CH2Ph)", "name": "(benzyl)dimethylgermanium", "spins": {"GeMe2(CH2Ph)": "doublet", "GeMe2(CH2Ph)⁺": "singlet", "GeMe2(CH2Ph)⁻": "singlet"}, "in_ωB97M-V_eV": {"adiabatic ionisation energy": 5.95, "adiabatic electron affinity": 1.51}}, {"species": "CH3", "name": "methyl radical", "spins": {"CH3": "doublet", "CH3⁺": "singlet", "CH3⁻": "singlet"}, "in_ωB97M-V_eV": {"adiabatic ionisation energy": 9.74, "adiabatic electron affinity": 0.05}}], "thresholds": [{"bond dissociation energy at 0 K": "GeMe3(CH2Ph) → GeMe2(CH2Ph) + CH3", "eV": {"ωB97M-V": 3.42, "PBE0-D3(BJ)": 3.31, "r²SCAN-D4": 3.13, "B2GP-PLYP-D3(BJ)": 3.37}, "agreement": "They agree on its sign, and span 0.29 eV (8% of ωB97M-V's).", "of_which_eV": {"zero-point": -0.2, "spin–orbit": 0.0}}, {"dissociative ionisation": "e⁻ + GeMe3(CH2Ph) → GeMe2(CH2Ph)⁺ + CH3 + 2 e⁻", "eV": {"ωB97M-V": 9.37, "PBE0-D3(BJ)": 9.28, "r²SCAN-D4": 9.17, "B2GP-PLYP-D3(BJ)": 9.32}, "agreement": "They agree on its sign, and span 0.20 eV (2% of ωB97M-V's).", "of_which_eV": {"zero-point": -0.17, "spin–orbit": 0.0}, "dissociation_energy_of_GeMe3(CH2Ph)⁺_into_these_in_ωB97M-V_eV": 1.61}, {"dissociative ionisation": "e⁻ + GeMe3(CH2Ph) → GeMe2(CH2Ph) + CH3⁺ + 2 e⁻", "eV": {"ωB97M-V": 13.16, "PBE0-D3(BJ)": 13.3, "r²SCAN-D4": 13.28, "B2GP-PLYP-D3(BJ)": 13.15}, "agreement": "They agree on its sign, and span 0.15 eV (1% of ωB97M-V's).", "of_which_eV": {"zero-point": -0.16, "spin–orbit": 0.0}, "dissociation_energy_of_GeMe3(CH2Ph)⁺_into_these_in_ωB97M-V_eV": 5.4}, {"dissociative attachment": "e⁻ + GeMe3(CH2Ph) → GeMe2(CH2Ph)⁻ + CH3", "eV": {"ωB97M-V": 1.91, "PBE0-D3(BJ)": 1.89, "r²SCAN-D4": 1.64, "B2GP-PLYP-D3(BJ)": 1.9}, "agreement": "They agree on its sign, and span 0.27 eV (14% of ωB97M-V's).", "of_which_eV": {"zero-point": -0.28, "spin–orbit": 0.0}}, {"dissociative attachment": "e⁻ + GeMe3(CH2Ph) → GeMe2(CH2Ph) + CH3⁻", "eV": {"ωB97M-V": 3.37, "PBE0-D3(BJ)": 3.38, "r²SCAN-D4": 3.26, "B2GP-PLYP-D3(BJ)": 3.42}, "agreement": "They agree on its sign, and span 0.16 eV (5% of ωB97M-V's).", "of_which_eV": {"zero-point": -0.23, "spin–orbit": 0.0}}, {"ion pair": "e⁻ + GeMe3(CH2Ph) → GeMe2(CH2Ph)⁺ + CH3⁻ + e⁻", "eV": {"ωB97M-V": 9.32, "PBE0-D3(BJ)": 9.35, "r²SCAN-D4": 9.3, "B2GP-PLYP-D3(BJ)": 9.36}, "agreement": "They agree on its sign, and span 0.06 eV (1% of ωB97M-V's).", "of_which_eV": {"zero-point": -0.2, "spin–orbit": 0.0}}]}, {"parts": [{"species": "GeMe3", "name": "trimethylgermanium", "spins": {"GeMe3": "doublet", "GeMe3⁺": "singlet", "GeMe3⁻": "singlet"}, "in_ωB97M-V_eV": {"adiabatic ionisation energy": 6.23, "adiabatic electron affinity": 1.22}}, {"species": "CH2Ph", "name": "benzyl radical", "spins": {"CH2Ph": "doublet", "CH2Ph⁺": "singlet", "CH2Ph⁻": "singlet"}, "in_ωB97M-V_eV": {"adiabatic ionisation energy": 7.17, "adiabatic electron affinity": 0.87}}], "thresholds": [{"bond dissociation energy at 0 K": "GeMe3(CH2Ph) → GeMe3 + CH2Ph", "eV": {"ωB97M-V": 2.99, "PBE0-D3(BJ)": 2.87, "r²SCAN-D4": 2.68, "B2GP-PLYP-D3(BJ)": 3.15}, "agreement": "They agree on its sign, and span 0.47 eV (16% of ωB97M-V's).", "of_which_eV": {"zero-point": -0.15, "spin–orbit": 0.0}}, {"dissociative ionisation": "e⁻ + GeMe3(CH2Ph) → GeMe3⁺ + CH2Ph + 2 e⁻", "eV": {"ωB97M-V": 9.22, "PBE0-D3(BJ)": 9.13, "r²SCAN-D4": 9.04, "B2GP-PLYP-D3(BJ)": 9.4}, "agreement": "They agree on its sign, and span 0.36 eV (4% of ωB97M-V's).", "of_which_eV": {"zero-point": -0.15, "spin–orbit": 0.0}, "dissociation_energy_of_GeMe3(CH2Ph)⁺_into_these_in_ωB97M-V_eV": 1.46}, {"dissociative ionisation": "e⁻ + GeMe3(CH2Ph) → GeMe3 + CH2Ph⁺ + 2 e⁻", "eV": {"ωB97M-V": 10.15, "PBE0-D3(BJ)": 10.14, "r²SCAN-D4": 10.03, "B2GP-PLYP-D3(BJ)": 10.15}, "agreement": "They agree on its sign, and span 0.12 eV (1% of ωB97M-V's).", "of_which_eV": {"zero-point": -0.07, "spin–orbit": 0.0}, "dissociation_energy_of_GeMe3(CH2Ph)⁺_into_these_in_ωB97M-V_eV": 2.4}, {"dissociative attachment": "e⁻ + GeMe3(CH2Ph) → GeMe3⁻ + CH2Ph", "eV": {"ωB97M-V": 1.77, "PBE0-D3(BJ)": 1.77, "r²SCAN-D4": 1.55, "B2GP-PLYP-D3(BJ)": 1.99}, "agreement": "They agree on its sign, and span 0.44 eV (25% of ωB97M-V's).", "of_which_eV": {"zero-point": -0.22, "spin–orbit": 0.0}}, {"dissociative attachment": "e⁻ + GeMe3(CH2Ph) → GeMe3 + CH2Ph⁻", "eV": {"ωB97M-V": 2.12, "PBE0-D3(BJ)": 2.05, "r²SCAN-D4": 1.89, "B2GP-PLYP-D3(BJ)": 2.18}, "agreement": "They agree on its sign, and span 0.29 eV (14% of ωB97M-V's).", "of_which_eV": {"zero-point": -0.21, "spin–orbit": 0.0}}, {"ion pair": "e⁻ + GeMe3(CH2Ph) → GeMe3⁺ + CH2Ph⁻ + e⁻", "eV": {"ωB97M-V": 8.35, "PBE0-D3(BJ)": 8.32, "r²SCAN-D4": 8.25, "B2GP-PLYP-D3(BJ)": 8.43}, "agreement": "They agree on its sign, and span 0.18 eV (2% of ωB97M-V's).", "of_which_eV": {"zero-point": -0.21, "spin–orbit": 0.0}}]}], "notes": ["In ωB97M-V the lowest dissociative ionisation here is e⁻ + GeMe3(CH2Ph) → GeMe3⁺ + CH2Ph + 2 e⁻, at 9.22 eV. Another is lower in B2GP-PLYP-D3(BJ).", "In ωB97M-V the lowest dissociative attachment here is e⁻ + GeMe3(CH2Ph) → GeMe3⁻ + CH2Ph, at 1.77 eV. Another is lower in B2GP-PLYP-D3(BJ)."]}, "structures": [{"species": "GeMe3(CH2Ph)", "spin": "singlet", "in_ωB97X-D3(BJ)": {"parts": [{"part": "Ge", "count": 1, "Hirshfeld_charge_e": 0.4}, {"part": "Me", "count": 3, "distances_Å": {"Ge–C": 1.951}, "Hirshfeld_charge_e": -0.1}, {"part": "CH2Ph", "count": 1, "distances_Å": {"Ge–C": 1.971}, "Hirshfeld_charge_e": -0.11}], "angles_degrees": {"C–Ge–C": [109, 110]}, "zero_point_energy_eV": 6.267, "atoms_Å": "Ge 0.000 0.000 0.000; C -1.828 -0.036 0.681; H -2.012 -0.966 1.242; H -2.547 0.018 -0.149; H -2.012 0.814 1.356; C 1.274 -0.062 1.480; H 1.127 0.793 2.157; H 2.309 -0.031 1.105; H 1.147 -0.988 2.062; C 0.287 -1.510 -1.201; H 0.134 -2.461 -0.669; H -0.416 -1.467 -2.046; H 1.312 -1.502 -1.603; C -1.960 2.329 -1.998; C -2.875 2.359 -3.052; C -2.536 1.818 -4.293; C -1.272 1.251 -4.469; C -0.360 1.223 -3.412; C -0.687 1.762 -2.159; C 0.272 1.673 -1.005; H -2.237 2.756 -1.028; H -3.860 2.811 -2.902; H -3.251 1.840 -5.120; H -0.991 0.828 -5.438; H 0.628 0.775 -3.560; H 0.135 2.517 -0.311; H 1.315 1.698 -1.355"}}, {"species": "GeMe3(CH2Ph)⁺", "spin": "doublet", "⟨S²⟩_in_ωB97M-V": 0.78, "starts_relaxed": {"by the learned potential": 28, "by DFT": 2}, "in_ωB97X-D3(BJ)": {"parts": [{"part": "Ge", "count": 1, "Hirshfeld_charge_e": 0.47, "Hirshfeld_spin": 0.11}, {"part": "Me", "count": 2, "distances_Å": {"Ge–C": 1.932}, "Hirshfeld_charge_e": -0.02, "Hirshfeld_spin": 0.01}, {"part": "Me", "count": 1, "distances_Å": {"Ge–C": 1.933}, "Hirshfeld_charge_e": 0.0, "Hirshfeld_spin": 0.04}, {"part": "CH2Ph", "count": 1, "distances_Å": {"Ge–C": 2.156}, "Hirshfeld_charge_e": 0.56, "Hirshfeld_spin": 0.83}], "angles_degrees": {"C–Ge–C": [99, 106, 115]}, "zero_point_energy_eV": 6.255, "atoms_Å": "Ge 0.000 0.000 0.000; C -1.830 0.118 0.606; H -2.034 -0.746 1.257; H -2.537 0.089 -0.235; H -2.000 1.031 1.195; C 1.327 0.124 1.400; H 1.152 1.001 2.038; H 2.343 0.173 0.983; H 1.254 -0.780 2.025; C 0.330 -1.383 -1.308; H 0.284 -2.357 -0.797; H -0.429 -1.375 -2.103; H 1.330 -1.283 -1.755; C -1.854 2.435 -1.896; C -2.767 2.430 -2.927; C -2.420 1.858 -4.170; C -1.143 1.292 -4.376; C -0.221 1.291 -3.353; C -0.544 1.873 -2.079; C 0.397 1.860 -1.015; H -2.108 2.879 -0.930; H -3.756 2.873 -2.790; H -3.150 1.854 -4.985; H -0.890 0.861 -5.348; H 0.773 0.860 -3.500; H 0.226 2.557 -0.185; H 1.450 1.699 -1.276"}}], "notes_on_the_results": {"doubts": ["In the reference determinant of B2GP-PLYP-D3(BJ), CH2Ph is a mixture of spins (⟨S²⟩ is 0.95, against 0.75 for a pure doublet), which makes B2GP-PLYP-D3(BJ) less sure."]}, "run_times": ["ωB97X-D3(BJ) relaxations of a neutral species, with its vibrations, and its single points in four functionals and with spin–orbit coupling, and its ions at that structure, its Hartree–Fock orbitals and its dipole in small fields, in PySCF, 2 runs (23 to 27 atoms): 1,369 to 1,451 s each on 16 vCPUs (Intel Xeon).", "search over the ions' shapes, conformers and spins, with the learned potential OrbMol-v2, 5 runs (4 to 27 atoms): 24 to 145 s each on 4 vCPUs (AMD EPYC).", "ωB97X-D3(BJ) relaxations of a cation, with its vibrations, and its single points in four functionals and with spin–orbit coupling, in PySCF, 2 runs (23 to 27 atoms): 910 to 1,239 s each on 16 vCPUs (AMD EPYC, Intel Xeon).", "ωB97X-D3(BJ) relaxations of an anion, in PySCF (27 atoms): 357 s on 16 vCPUs (AMD EPYC).", "search over shapes, conformers and spins, with the learned potential OrbMol-v2 (23 atoms): 52 s on 4 vCPUs (AMD EPYC).", "ωB97X-D3(BJ) relaxations of an anion, with its vibrations, and its single points in four functionals and with spin–orbit coupling, in PySCF (23 atoms): 1,078 s on 16 vCPUs (AMD EPYC).", "ωB97X-D3(BJ) relaxations of a neutral species, with its vibrations, and its single points in four functionals and with spin–orbit coupling, and its ions at that structure, its Hartree–Fock orbitals and its dipole in small fields, in PySCF, 2 runs (4 to 13 atoms): 35 to 501 s each on 4 vCPUs (AMD EPYC).", "ωB97X-D3(BJ) relaxations of a cation, with its vibrations, and its single points in four functionals and with spin–orbit coupling, in PySCF, 2 runs (4 to 13 atoms): 17 to 263 s each on 4 vCPUs (AMD EPYC).", "ωB97X-D3(BJ) relaxations of an anion, with its vibrations, and its single points in four functionals and with spin–orbit coupling, in PySCF, 2 runs (4 to 13 atoms): 29 to 331 s each on 4 vCPUs (AMD EPYC).", "ωB97X-D3(BJ) relaxations of a neutral species, with its vibrations, and its single points in four functionals and with spin–orbit coupling, and its ions at that structure, its Hartree–Fock orbitals and its dipole in small fields, in PySCF (14 atoms): 493 s on 8 vCPUs (AMD EPYC).", "ωB97X-D3(BJ) relaxations of a cation, with its vibrations, and its single points in four functionals and with spin–orbit coupling, in PySCF (14 atoms): 276 s on 8 vCPUs (AMD EPYC).", "ωB97X-D3(BJ) relaxations of an anion, with its vibrations, and its single points in four functionals and with spin–orbit coupling, in PySCF (14 atoms): 333 s on 8 vCPUs (AMD EPYC)."]}